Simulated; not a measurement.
{"formula": "La6Al2GeS14", "space_group": "P3", "property": "spin–orbit splittings at the band edges", "method": {"name": "r²SCAN with spin–orbit coupling", "program": "dft", "known_error": "In our tests on 11 semiconductors with no atom heavier than tellurium, r²SCAN's split-off energies were typically 5% under the measured ones (in Carrier and Wei, arXiv:cond-mat/0403409), while its gaps are usually too narrow, and its spin splittings have had only one test against measurement (Sakano et al., arXiv:1205.3005)."}, "notes": ["The bands, and so the gap, were made self-consistent with spin–orbit coupling, with no atom moved.", "Coordinates of k are in the reciprocal axes of the conventional cell.", "The remaining notes are on the crystal's structure and ground state.", "The gap in r²SCAN is typically 20 to 30% too narrow, by our tests."], "values": {"r²SCAN_gap_without_the_coupling_eV": 2.42, "r²SCAN_gap_with_the_coupling_eV": 2.4, "valence_top_at": "Γ", "conduction_bottom_at": "near k = (0.67, −0.33, 0.02)", "valence_split_off_energy_eV": 0.14, "valence_spin_splitting_meV": 0, "valence_spin_splitting_coefficient_α_eV_Å": "under 0.05", "conduction_spin_splitting_meV": 3}, "structure": {"cell": {"a": 10.289, "c": 5.936}, "sites": [["La", "3d", 0.102, 0.2993, 0], ["La", "3d", 0.4598, 0.4321, 0.5129], ["Al", "1a", 0, 0, 0.586], ["Al", "1b", "1/3", "2/3", 0.7409], ["Ge", "1c", "2/3", "1/3", 0.0893], ["S", "1a", 0, 0, 0.2146], ["S", "1c", "2/3", "1/3", 0.7216], ["S", "3d", 0.1026, 0.5805, 0.9676], ["S", "3d", 0.1825, 0.4351, 0.512], ["S", "3d", 0.231, 0.1462, 0.7311], ["S", "3d", 0.4407, 0.1857, 0.2361]], "relaxed_in": "r²SCAN", "starting_structure": "a guess, made by putting other elements into another crystal's structure, and relaxing or resizing it with learned potentials"}, "ground_state": {"method": "r²SCAN", "program": "dft", "energy_above_hull_meV_per_atom": 1, "magnetic_order": "none"}, "notes_on_the_results": {"notes": ["Without the coupling, the valence edge at Γ has three levels within 124 meV. With it, the second pair of levels there lies 98 meV lower than the first, and the third 218 meV lower. That fits one threefold level which the crystal field has split, with a split-off energy of 143 meV, though the levels' orbitals weren't examined.", "Without the coupling, the conduction edge isn't a threefold level that lies clear of the other bands, so it gets no split-off energy.", "Spins at the valence edge: the band's two branches lie within 1 meV of each other. Near Γ they have no splitting that is linear in k, or one with a coefficient under 0.05 eV Å. The fit gives about 0.013, which is too small to be resolved here.", "Spins at the conduction edge: the band's two branches lie 2.7 meV apart. The edge is a valley away from the k-points at which time reversal makes them meet, so it has no linear coefficient."]}, "run_times": {"this_property": ["r²SCAN+SOC single point with band energies (23 atoms, 24 k-points, with a search for the band edges over many further k-points): 2.1 min on 16 vCPUs (AMD EPYC)."]}}